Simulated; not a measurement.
{"formula": "CuTi(PO4)2", "space_group": "P2_1/m", "property": "band gap", "method": {"name": "HSE06, without phonons or spin–orbit coupling", "program": "dft", "known_error": "In our tests on nine magnetic oxides of copper, HSE06's gap was always wider than the measured one, by 1.4 eV on average."}, "notes": ["Whether the gap is direct is judged in the zone of the magnetic cell, which is twice as large as the crystal's primitive cell and folds its bands.", "Excitations within a partly filled d shell can absorb light far below this gap.", "The remaining notes are on the crystal's structure and ground state.", "r²SCAN can choose the wrong magnetic order, or give one to a crystal that really has none."], "caution": "The crystal's structure or ground state is in some doubt; see the notes after the results.", "structure": {"cell": {"a": 4.882, "b": 5.909, "c": 9.766, "beta": 91.17}, "sites": [["Cu", "2e", 0.0968, 0.25, 0.2125], ["Ti", "2e", 0.4546, 0.25, 0.7222], ["P", "2e", 0.5801, 0.25, 0.4013], ["P", "2e", 0.8915, 0.25, 0.9039], ["O", "2e", 0.191, 0.25, 0.8632], ["O", "2e", 0.271, 0.25, 0.3839], ["O", "2e", 0.6496, 0.25, 0.5563], ["O", "2e", 0.8624, 0.25, 0.0564], ["O", "4f", 0.2706, 0.5541, 0.1687], ["O", "4f", 0.2881, 0.5393, 0.6661]], "relaxed_in": "r²SCAN", "starting_structure": "a calculated one from the Materials Project"}, "values": {"band_gap_eV": 4.08, "gap_type": "indirect, but nearly direct", "least_direct_gap_eV": 4.1, "sizes_of_the_largest_moments_within_atomic_spheres_μB": {"Cu": 0.77}}, "ground_state": {"method": "r²SCAN", "program": "dft", "energy_above_hull_meV_per_atom": 25, "band_gap_eV": 1.63, "magnetic_order": "antiferromagnetic"}, "notes_on_the_results": {"notes": ["The remaining notes are on the crystal's structure and ground state.", "Learned potentials relaxed some other structures of this formula and put them higher, and DFT didn't calculate them, so one may still be lower."]}, "run_times": {"this_property": ["HSE06 single point with band energies (48 atoms, 18 k-points, bands at 6 k-points, spin-polarised): 94 s on 32 vCPUs (AMD EPYC)."]}}